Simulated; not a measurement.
{"formula": "La2Ag2O2TeSe", "space_group": "P4mm", "property": "point defect", "of": {"defect": "N on Te's site"}, "method": {"name": "HSE06 supercell at one k-point, with the atoms held where r²SCAN left them after a search in PBEsol, and corrected for its size", "program": "VASP 6.6.1, with our DFT code for the band gap and the permittivities, and pydefect 0.10.1 for the correction"}, "notes": ["Charges from +1 to −1 were calculated, in a supercell of 64 atoms whose images lie 11.8 Å apart. There, at one mean-value k-point, away from Γ, VASP relaxed twelve defect structures with PBEsol, and then, with r²SCAN, the best at each charge that the defect held. A relaxation stops, often at its first step in the second functional, once it is predicted to gain under 4 meV more in the first or 8 meV in the second, and that gain is counted. One that runs out of steps may have up to 50 meV left. The size correction (after Kumagai and Oba) uses a static permittivity of 17 to 23 by axis.", "The remaining notes are on the crystal's structure and ground state.", "r²SCAN puts Cu's and Ag's filled d levels too high, so such a compound's gap is typically 0.6 to 1.1 eV too narrow, and can close.", "With spin–orbit coupling a gap in r²SCAN is usually too narrow, so it needn't be nearer the real one than the gap without."], "caution": "Some of these results are doubtful; see the notes after them.", "structure": {"cell": {"a": 4.183, "c": 9.701}, "sites": [["Ag", "2c", 0.5, 0, 0], ["La", "1a", 0, 0, 0.3555], ["La", "1b", 0.5, 0.5, 0.5995], ["O", "2c", 0.5, 0, 0.4788], ["Te", "1a", 0, 0, 0.7943], ["Se", "1b", 0.5, 0.5, 0.1888]], "relaxed_in": "r²SCAN", "starting_structure": "a calculated one from the Open Quantum Materials Database"}, "values": {"host_band_gap_eV": 2.05, "stable_charges": [1, -1], "transition_levels": [{"charges": "+1/-1", "above_valence_band_eV": 0.63, "below_conduction_band_eV": 1.42}]}, "ground_state": {"method": "r²SCAN", "program": "our DFT code", "energy_above_hull_meV_per_atom": 3, "magnetic_order": "none"}, "notes_on_the_results": {"notes": ["VASP then ran HSE06 on three of the defect's structures and on the perfect cell, with the atoms held. Those are the states that were stable in r²SCAN or might become so, and the hybrid hasn't tested any other charge. The valence-band top is the perfect cell's highest level, moved by r²SCAN's step from its k-point to the true top, and the gap of 2.0 eV is HSE06's by our DFT code. These values leave out spin–orbit coupling, which narrows the ground state's gap by 0.19 eV.", "As the Fermi level rises through the gap, the defect's charge goes from +1 to −1. (+1/−1) lies 0.63 eV above the valence-band top and 1.42 eV below the conduction-band bottom. It takes more than one electron at once (negative U), and there the charge 0 lies 0.27 eV higher.", "Counting from the valence-band top, the study from r²SCAN's energies, in the same gap, has (+1/−1) at 0.53 eV.", "At a charge of −1, it has 2 Ag at 2.04 to 2.17 Å and 2 La at 2.50 to 2.53 Å, where Te had 4 Ag at 2.89 Å and 4 La at 3.51 Å (of which 2 Ag are now 3.34 to 3.60 Å away and 2 La are now 4.05 to 4.08 Å away), and lies 1.1 Å off the site, and one Ag atom has moved 2.1 Å towards the defect's site. At a charge of +1, it has 2 Ag at 2.12 to 2.93 Å, 1 Te at 2.14 Å and 2 La at 2.53 to 2.59 Å, where Te had 4 Ag at 2.89 Å and 4 La at 3.51 Å (of which 2 Ag are now 4.10 to 4.76 Å away and 2 La are now 5.00 to 5.07 Å away), and lies 2.1 Å off the site, and 2 Ag atoms have moved 0.8 Å off their sites.", "At a charge of +1 at least one starting structure didn't settle, or rearranged the whole cell, and is left out.", "At a charge of +1 it has moved so far that it is really an interstitial beside a vacancy. Only the nearest neighbours are listed, so longer bonds may be left out."], "on_the_method": {"known_error": "Only two deep acceptors' levels were checked, which were 0.06 and 0.13 eV deeper than measured."}}, "run_times": {"this_property": ["Our DFT code, r²SCAN single point (8 atoms, 64 k-points): 11 s on 4 vCPUs (AMD EPYC).", "Our DFT code, HSE06 single point with band energies (8 atoms, 64 k-points, bands at 1 k-point): 46 s on 16 vCPUs (AMD EPYC).", "Our DFT code, r²SCAN single point with band energies (8 atoms, 147 k-points, bands at 4 k-points): 12 s on 4 vCPUs (AMD EPYC).", "Our DFT code, r²SCAN DFPT Γ-point phonons, permittivity and Born charges with their ground state (8 atoms, 100 k-points, further k-points of its own for the field's response): 39 s on 16 vCPUs (AMD EPYC).", "pydefect, finite-size charge corrections, 11 runs: 2 to 3 s each on 4 vCPUs, summing to 24 s.", "Its runs, timed or not, include those on the perfect crystal, and the semilocal search for the defect's structures."]}}